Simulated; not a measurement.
{"formula": "Ba3InRuIrO9", "space_group": "P6_3mc", "property": "orbital make-up of the electronic states", "method": {"name": "r²SCAN, with Löwdin's projections of the states", "program": "our DFT code", "known_error": "In our tests on 61 crystals, our DFT code and VASP agreed within 0.05 eV on a centre and 1 point on a share nine times in ten, but another choice of orbitals often changes a share by 10 to 60% of itself, and typically moves a centre by 0.1 eV, or by 0.3 for an early metal's d and 0.7 for a metal's p."}, "notes": ["Our DFT code projects the states on free atoms' orbitals, made orthogonal by Löwdin's method, and our own script averages over energy, so counts and shares are approximate.", "A shell's centre is the mean energy of the middle 80% of its filled states, over all its element's atoms, and its marks are the means around their 10% and 90% points. Its count includes its share of the bonds, so a formally empty shell has one too.", "What a shell has below the lowest energy that is counted, as in the 2s bands of N, O and F, is left out, so its count can be short.", "Energies are from the valence-band top, and states are counted down to −12 eV, or −17 for Ba 5p and In 5s. A shell may have gaps between its marks, so its centre is a mean and needn't be a level. Weight in a distant band can pull a mark far out, and the centre too.", "The shares of the highest filled and the lowest empty state are means over any states that are degenerate with them. Those within 0.3 eV can differ, since a flatter band nearby can outweigh that state.", "The rest of the states lies in shells that aren't named, such as most elements' outer s, or in no orbital, as between the atoms. Most metals' empty p shells aren't projected on, so their neighbours' counts and shares take in part of that weight.", "The empty d shell of Ba is projected on for the shares, and not for the counts.", "The d shell of Ba is wide enough to take in part of the neighbours' states, so its weight in the filled states can be too high.", "These states are calculated without spin–orbit coupling, which would split Ba 5p, In 5p and Ir 5d.", "The remaining notes are on the crystal's structure and ground state.", "The magnetic orders were compared without spin–orbit coupling, which is strong on Ru, and can change which is lowest.", "r²SCAN can choose the wrong magnetic order, or give one to a crystal that really has none."], "caution": "The crystal's structure or ground state is in some doubt; see the notes after the results.", "values": {"filled_shells": {"Ba 5p": {"electrons_per_atom": 5.9, "centre_eV": -11.95, "lower_mark_eV": -12.2, "upper_mark_eV": -11.0}, "In 5s": {"electrons_per_atom": 0.5, "centre_eV": -7.27, "lower_mark_eV": -7.7, "upper_mark_eV": -4.7}, "In 5p": {"electrons_per_atom": 0.7, "centre_eV": -5.03, "lower_mark_eV": -7.2, "upper_mark_eV": -2.1}, "Ru 4d": {"electrons_per_atom": 5.7, "centre_eV": -4.8, "lower_mark_eV": -7.0, "upper_mark_eV": -1.0}, "Ir 5d": {"electrons_per_atom": 6.6, "centre_eV": -3.82, "lower_mark_eV": -6.8, "upper_mark_eV": -0.1}, "O 2p": {"electrons_per_atom": 5.0, "centre_eV": -3.53, "lower_mark_eV": -6.4, "upper_mark_eV": -1.5}}, "shares_within_0.3_eV_of_the_valence_band_top_percent": {"Ir 5d": 48, "O 2p": 42, "Ru 4d": 5, "Ba 5d": 3, "the rest": 2}, "shares_within_0.3_eV_of_the_conduction_band_bottom_percent": {"Ru 4d": 41, "O 2p": 34, "Ir 5d": 19, "Ba 5d": 3, "the rest": 2}, "shares_of_the_highest_filled_state_percent": {"Ir 5d": 49, "O 2p": 45, "Ba 5d": 2, "Ru 4d": 2, "the rest": 1}, "shares_of_the_lowest_empty_state_percent": {"Ir 5d": 39, "O 2p": 31, "Ru 4d": 25, "Ba 5d": 2, "the rest": 3}}, "structure": {"cell": {"a": 5.83, "c": 14.35}, "sites": [["Ba", "2a", 0, 0, 0], ["Ba", "2b", "1/3", "2/3", 0.1581], ["Ba", "2b", "1/3", "2/3", 0.8347], ["In", "2a", 0, 0, 0.2486], ["Ru", "2b", "1/3", "2/3", 0.4106], ["Ir", "2b", "1/3", "2/3", 0.5851], ["O", "6c", 0.1737, 0.8263, 0.3353], ["O", "6c", 0.1735, 0.8265, 0.6658], ["O", "6c", 0.4892, 0.5108, 0.4965]], "relaxed_in": "r²SCAN", "starting_structure": "a calculated one from the Materials Project"}, "ground_state": {"method": "r²SCAN", "program": "our DFT code", "energy_above_hull_meV_per_atom": 10, "magnetic_order": "antiferromagnetic"}, "notes_on_the_results": {"notes": ["The highest energy at which Ba 5p holds most of the states is −11.64 eV, and the next band begins 3.90 eV above that.", "The remaining notes are on the crystal's structure and ground state.", "The ground state's band edges weren't searched for again with spin–orbit coupling, so its gap with that may be too wide.", "Without a U, the gap in r²SCAN of a compound with moments on an open d shell can be several times too narrow."]}, "run_times": {"this_property": ["Our DFT code, r²SCAN single point with density of states, 2 runs (60 atoms, 45 k-points, 240-point k-mesh for the density of states, spin-polarised): 18 to 26 min each on 16 vCPUs (AMD EPYC).", "Of these, the runs added for the analysis of the shells (methods run: r²SCAN) used 4.8 vCPU-hours.", "Of these, the runs added for the analysis of the band edges (methods run: r²SCAN) used 6.8 vCPU-hours.", "A calculation may also rest on runs that weren't added for it."]}}